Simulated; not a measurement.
{"formula": "Gd2CdS4", "space_group": "Fd-3m", "property": "relaxed structure and formation energy", "method": {"name": "r²SCAN+rVV10", "program": "dft"}, "notes": ["A learned potential took the relaxation's first steps, and DFT finished it. No distortion of lower symmetry was looked for, except any that an order of spins or orbitals brings, so the crystal may be unstable against one.", "The hull is built from a list of measured and predicted phases of these elements, in the same method. Most of those were relaxed by a learned potential and then loosely by DFT, which in a few left the potential's cell as it was.", "The gap in r²SCAN+rVV10 is typically 20 to 30% too narrow, by our tests.", "r²SCAN+rVV10 can choose the wrong magnetic order, or give one to a crystal that really has none."], "values": {"formation_energy_eV_per_atom": -1.891, "energy_above_hull_meV_per_atom": 42, "cohesive_energy_eV_per_atom": 5.07, "band_gap_eV": 1.47, "gap_is_direct": true, "least_direct_gap_eV": 1.47, "density_g_per_cm3": 5.12, "volume_Å3_per_atom": 25.73, "magnetic_order": "antiferromagnetic", "kind_of_order_is_decided_in_this_method": true, "net_moment_μB_per_formula_unit": 0.0, "dimensions_of_bonding": 3, "is_polar": false, "nearest_neighbours_Å": {"Cd–S": 2.56, "Gd–S": 2.76}, "neighbours": {"Gd": "6 S at 2.76 Å [GdS₆ octahedron]", "Cd": "4 S at 2.56 Å [CdS₄ tetrahedron]", "S": "1 Cd at 2.56 Å and 3 Gd at 2.76 Å"}, "shortest_distances_of_other_pairs_Å": {"Gd–Gd": 3.99}, "lowest_mixture_of_other_formulas": [{"formula": "Gd2S3", "space_group": "Pnma", "share_of_atoms": 0.714, "formation_energy_eV_per_atom": -2.392, "structure_is_from": "the Materials Project"}, {"formula": "CdS", "space_group": "P6_3mc", "share_of_atoms": 0.286, "formation_energy_eV_per_atom": -0.786, "structure_is_from": "the Materials Project"}], "energy_above_that_mixture_meV_per_atom": 42}, "measured": ["Measured on CdGd2S4 (Th3P4 type, I-43d): density 5.76 g/cm³."], "structure": {"origin_choice": 2, "cell": {"a": 11.294}, "sites": [["Gd", "16c", 0, 0, 0], ["Cd", "8b", 0.375, 0.375, 0.375], ["S", "32e", 0.244, 0.244, 0.244]], "relaxed_in": "r²SCAN+rVV10", "before_relaxation": {"source": "a guess, made by putting other elements into another crystal's structure, and relaxing or resizing it with learned potentials", "space_group": "Fd-3m", "origin_choice": 2, "cell": {"a": 11.386}, "sites": [["Gd", "16c", 0, 0, 0], ["Cd", "8b", 0.375, 0.375, 0.375], ["S", "32e", 0.2436, 0.2436, 0.2436]]}}, "notes_on_the_results": {"notes": ["Through its 6 S, Gd shares edges with 6 Gd, and corners with 6 Cd. Through its 4 S, Cd shares corners with 12 Gd.", "The formation energy is relative to ferromagnetic hcp Gd, hcp Cd and orthorhombic S₈.", "Learned potentials relaxed some other structures of this formula and put them higher, and DFT didn't calculate them, so one may still be lower. The nearest is in space group I-42d, and is estimated to lie about 20 meV per atom higher.", "The relaxed crystal is itself among the listed phases, one built by analogy with a form of Y₂CdS₄.", "The band gap is direct, at Γ."], "on_the_method": {"known_error": "On compounds with a large volume per atom in our tests, it missed measured formation enthalpies by 0.06 eV per atom and volumes by 1.7% on average. Its competing phases and elements may have used any of our builds. Put on one zero, their energies agreed within 0.13 meV per atom in nine of ten, but about one magnetic run in fifty ended in another state."}}, "run_times": {"relaxation_and_ground_state": ["The learned potential PET-OMat, first guess at the structure, which DFT may not use (14 atoms): 10 s on 4 vCPUs (AMD EPYC).", "r²SCAN+rVV10 single point, 8 runs (spin-polarised): from 11 s (14 atoms, 3×3×3 k-mesh) to 40 s (28 atoms, 16 k-points, light settings) on 4 vCPUs, summing to 2.9 min.", "r²SCAN+rVV10 single point, 2 runs (14 atoms, 5×5×5 k-mesh, spin-polarised): 6 to 15 s each on 16 vCPUs.", "r²SCAN+rVV10 relaxation (14 atoms, 3×3×3 k-mesh, spin-polarised, 5 steps): 11 s on 16 vCPUs (Intel Xeon).", "r²SCAN+rVV10 single point with band energies, 2 runs (14 atoms, 5×5×5 k-mesh, spin-polarised): 20 s (bands at 4 k-points) and 23 s (bands at 51 k-points) on 16 vCPUs.", "Together these used 32 vCPU-minutes."]}}